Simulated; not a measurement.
{"material": "amorphous Al₄₀Zn₃₄In₂₆ oxide", "nominal_atomic_percent": {"Al": 17.17, "In": 11.16, "O": 57.08, "Zn": 14.59}, "how_its_cells_were_made": "The learned potential PET-MAD-S 1.6 cooled 6 melts of about 99 atoms (starting temperature 3100 to 3600 K) at 69 to 79 K/ps, with its pressure corrected to DFT's, to 45% of their starting temperature, and then to 300 K in a few ps. VASP, in r²SCAN+rVV10 without spin, then relaxed each glass's atoms and volume at 0 K. Springs kept the hot anions from pairing. So fast a quench leaves more disorder than a real glass has, and the composition may really crystallise or unmix.", "cell": "Number 4 of 6. One cell's values scatter about the glass's.", "atoms_in_the_cell": {"Al": 17, "In": 11, "O": 57, "Zn": 15}, "structure": {"method": "A learned potential's quench, last relaxed in r²SCAN+rVV10 by our DFT code.", "cubic_cell_side_angstrom": 10.573, "positions_angstrom": {"Al": [[1.94, 2.44, 2.58], [1.98, 9.27, 7.56], [4.32, 9.48, 9.43], [2.2, 0.79, 10.0], [7.79, 1.71, 1.59], [10.34, 2.55, 10.19], [3.62, 7.43, 1.02], [10.44, 5.44, 9.52], [1.86, 3.6, 8.16], [2.85, 1.47, 6.98], [3.07, 7.46, 5.29], [7.46, 8.84, 9.1], [0.56, 7.7, 1.19], [8.62, 5.23, 5.17], [6.91, 4.47, 2.73], [6.93, 2.81, 6.4], [5.45, 5.28, 5.63]], "In": [[7.07, 1.05, 9.37], [4.82, 2.25, 4.36], [7.2, 5.87, 7.92], [3.29, 9.66, 2.99], [0.7, 10.5, 4.84], [8.01, 0.03, 4.46], [0.21, 7.39, 4.14], [5.3, 9.9, 6.44], [5.94, 7.55, 3.84], [10.32, 8.99, 9.42], [4.84, 1.72, 1.02]], "O": [[0.71, 1.25, 0.28], [4.31, 1.15, 6.05], [3.71, 9.86, 7.83], [6.52, 2.85, 2.01], [3.76, 0.12, 0.02], [0.5, 4.15, 10.56], [8.94, 1.11, 2.76], [9.55, 6.65, 5.71], [7.25, 8.13, 0.09], [7.12, 9.14, 3.3], [8.19, 7.65, 8.09], [6.03, 6.0, 2.35], [4.01, 7.8, 9.89], [2.93, 3.36, 3.75], [8.87, 4.9, 8.99], [7.3, 9.62, 6.2], [10.24, 4.11, 5.44], [3.15, 4.64, 8.97], [6.99, 6.18, 5.14], [8.42, 4.32, 3.67], [6.15, 5.25, 9.63], [4.42, 0.83, 2.89], [7.72, 1.93, 7.67], [9.72, 9.16, 4.55], [4.43, 8.75, 4.91], [1.95, 8.7, 4.4], [10.16, 9.15, 0.97], [10.55, 6.52, 2.33], [1.54, 0.68, 3.03], [7.92, 4.3, 6.55], [2.17, 8.3, 1.55], [0.37, 3.21, 2.69], [6.75, 0.49, 0.84], [1.69, 6.2, 5.1], [4.74, 8.4, 2.03], [8.64, 2.28, 0.1], [1.67, 0.21, 6.59], [2.67, 7.63, 7.06], [6.84, 1.78, 4.98], [1.63, 9.84, 9.23], [8.69, 10.2, 8.93], [5.41, 3.71, 6.69], [4.22, 6.22, 4.66], [8.1, 4.9, 1.24], [9.67, 1.17, 5.47], [5.7, 2.54, 9.81], [3.31, 5.74, 1.4], [0.76, 5.08, 8.01], [5.59, 4.17, 4.09], [2.9, 2.61, 1.07], [6.0, 9.79, 8.86], [2.25, 3.09, 6.52], [5.28, 6.3, 7.15], [0.25, 8.55, 7.38], [0.31, 7.01, 10.13], [10.57, 2.48, 8.42], [2.62, 1.96, 8.72]], "Zn": [[6.84, 6.37, 0.62], [9.72, 3.88, 7.31], [8.85, 8.38, 6.36], [10.49, 0.26, 1.8], [9.66, 2.71, 4.14], [3.8, 6.53, 8.37], [9.47, 1.08, 7.4], [4.95, 3.89, 8.65], [9.86, 4.71, 2.07], [2.59, 4.38, 0.3], [7.51, 3.94, 10.23], [6.57, 9.24, 1.5], [1.6, 4.22, 5.04], [4.01, 5.05, 3.06], [0.77, 6.65, 6.87]]}}, "density": {"method": "The volume that VASP's r²SCAN+rVV10 gave after the learned potential's quench.", "known_error": "It was 4% from the measured density (root mean square) in 45 oxide glasses and dense films.", "g_per_cm3": 5.08}, "thermal_conductivity": {"method": "Calculated by the harmonic theory of Allen and Feldman, in r²SCAN+rVV10 without spin, by our plane-wave PAW DFT code. That relaxed the cell's atoms again at its volume, to 0.003 eV/Å, and found its force constants by perturbation theory, at 500 eV and Γ. They were interpolated to 4×4×4 wavevectors, with the long-ranged forces of the Born charges. A mode's diffusivity sums its couplings to the others by the heat flux, and we gave that sum's delta function a Gaussian's standard deviation of 1.2 meV, which is four spacings of the lower half of the modes. The modes have Bose–Einstein statistics, and the structure is frozen at every temperature. Anharmonicity, the long free paths of sound waves, any electrons' heat and a film's interfaces are left out.", "known_error": "It usually reads low, and it failed its check on films. For about 55 bulk oxide glasses at room temperature, it gave a median 0.8 of the measured value, and 0.65 to 1.1 for eight in ten. About a quarter of those were measured as diffusivities, which we multiplied by our own heat capacities. For 19 oxide and nitride films the median was 0.8 too, but that range was 0.5 to 1.6, and it predicted the changes between one laboratory's films no better than assuming none. In–Zn and In–Ga–Zn oxides read 0.45 to 0.75, and no oxide of Hf or Zr could be checked. Other temperatures are nearly unchecked, and the cold values can be much lower still, as Si₃N₄'s was at 100 K.", "at_300_k_w_per_m_k": 0.816, "along_x_y_and_z_at_300_k_w_per_m_k": [0.829, 0.838, 0.782], "by_temperature_w_per_m_k": {"100 K": 0.422, "150 K": 0.573, "200 K": 0.681, "250 K": 0.76, "300 K": 0.816, "400 K": 0.888, "500 K": 0.928, "600 K": 0.952}}, "dielectric_response": {"method": "Perturbation theory in r²SCAN+rVV10 by our DFT code, on a shifted 2×2×2 mesh, with the ions' part from the harmonic modes at Γ. One soft mode can dominate that part in a cell.", "known_error": "These weren't themselves checked against measurements. In 356 oxide cells both constants were a median 2% above those of a method in VASP, whose static constant erred by about 25% against measured oxides. That one was 1.6 to 1.8 times too high for five of nine films with much La or Zr, and only 0.4 to 0.6 of the four highest measured constants, those of Nb₂O₅, SrTa₂O₆, LaLuO₃ and a bismuth borate.", "electronic_dielectric_constant": 3.6, "static_dielectric_constant": 11.7, "mean_born_charges_e": {"Al": 2.76, "In": 3.15, "O": -1.99, "Zn": 2.14}}, "run_times": ["r²SCAN+rVV10 relaxation, perturbation theory with a field and Allen–Feldman sums in our DFT code (100 atoms): 430 s on 16 vCPUs (AMD EPYC)."]}